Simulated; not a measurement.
{"formula": "NdIr5", "space_group": "P6/mmm", "property": "relaxed structure and formation energy", "method": {"name": "r²SCAN", "program": "our DFT code", "known_error": "On compounds of trivalent lanthanides with 4f in the core in our tests, it missed measured volumes by 1.5% and five formation enthalpies by 0.1 eV per atom on average. Its competing phases and elements may have used any of our builds. Put on one zero, their energies agreed within 0.13 meV per atom in nine of ten, but about one magnetic run in fifty ended in another state."}, "notes": ["A learned potential took the relaxation's first steps, and DFT finished it. No distortion of lower symmetry was looked for, except any that an order of spins or orbitals brings, so the crystal may be unstable against one.", "The values with spin–orbit coupling rest on a further run, with no atom moved. All the others leave it out. In our tests on six compounds, our DFT code and VASP differed by 0.01 eV per atom on average in the coupling's effect on the formation energy. The coupling's change in the states at the Fermi level is from a coarse mesh of k-points, which in our tests left it up to 0.06 per eV per atom off.", "The hull is built from a list of measured and predicted phases of these elements, in the same method. Most of those were relaxed by a learned potential and then loosely by DFT, which in a few left the potential's cell as it was.", "The states at the Fermi level are averaged over about 0.1 eV.", "A label such as Ir1 counts that element's sites, in the structure's order.", "The formation energy is relative to double hcp Nd and fcc Ir.", "Our list of phases has no other structure of this formula, so none was compared.", "Nd is calculated as trivalent, with its 4f electrons held in the core, so their moment and levels are left out. Its PAW file is pslibrary's, regenerated with an added f projector that was set by agreement with VASP.", "Holding 4f in the core leaves false steps in formation energy from one lanthanide to the next. The energy above the hull mostly cancels these steps. A frozen 4f shell overstates the lanthanides' contraction.", "Its values with spin–orbit coupling are our DFT code's without it, plus the changes that VASP finds in r²SCAN, since our DFT code can't add it with our PAW files that hold 4f electrons in the core."], "caution": "Some of these results are doubtful; see the notes after them.", "values": {"formation_energy_eV_per_atom": -0.297, "energy_above_hull_meV_per_atom": 91, "band_gap_eV": 0.0, "states_at_fermi_level_per_eV_per_atom": 1.22, "unenhanced_sommerfeld_coefficient_mJ_per_K2_per_mol_of_atoms": 2.87, "density_g_per_cm3": 17.43, "volume_Å3_per_atom": 17.55, "magnetic_order_without_4f_moments": "none", "formation_energy_with_spin_orbit_eV_per_atom": -0.333, "band_gap_with_spin_orbit_eV": 0.0, "states_at_fermi_level_with_spin_orbit_per_eV_per_atom": 1.07, "dimensions_of_bonding": 3, "is_polar": false, "nearest_neighbours_Å": {"Ir–Ir": 2.64, "Nd–Ir": 3.07}, "neighbours": {"Nd": "18 Ir (6 at 3.07 and 12 at 3.42 Å)", "Ir1": "9 Ir (6 at 2.64 and 3 at 3.07 Å) and 3 Nd at 3.07 Å", "Ir2": "8 Ir (4 at 2.64 and 4 at 2.66 Å) and 4 Nd at 3.42 Å [icosahedron]"}, "lowest_mixture_of_other_formulas": [{"formula": "NdIr3", "space_group": "R-3m", "share_of_atoms": 0.667, "formation_energy_eV_per_atom": -0.582, "structure_is_from": "the Materials Project"}, {"formula": "Ir", "share_of_atoms": 0.333}], "energy_above_that_mixture_meV_per_atom": 91}, "measured": ["Measured at an unlisted temperature: a = 5.324 Å and c = 4.332 Å (Zeitschrift für Metallkunde 80, 192, 1989; COD 1523281). The relaxed volume is 1.0% smaller.", "Measured: volume 17.72 Å³/atom (diffraction)."], "structure": {"cell": {"a": 5.314, "c": 4.306}, "sites": [["Nd", "1a", 0, 0, 0], ["Ir", "2c", "1/3", "2/3", 0], ["Ir", "3g", 0.5, 0, 0.5]], "relaxed_in": "r²SCAN", "before_relaxation": {"source": "a measured one from the Crystallography Open Database", "space_group": "P6/mmm", "cell": {"a": 5.324, "c": 4.332}, "sites": [["Nd", "1a", 0, 0, 0], ["Ir", "2c", "1/3", "2/3", 0], ["Ir", "3g", 0.5, 0, 0.5]]}}, "notes_on_the_results": {"notes": ["The relaxed crystal is itself among the listed phases, one from the Materials Project, and the Materials Project or the COD lists a sample in its space group.", "No lower state came from starting with parallel or opposed spins.", "Spin–orbit coupling's change in the states at the Fermi level is so large that it may come from a sharp peak in the density of states, and is then unreliable."]}, "run_times": {"relaxation_and_ground_state": ["The learned potential PET-OMat, first guess at the structure, which DFT may not use (6 atoms): 8 s on 4 vCPUs (AMD EPYC).", "Our DFT code, r²SCAN single point, 18 runs: from 7 s (6 atoms, 392 k-points, light settings) to 48 s (12 atoms, 192 k-points, spin-polarised, light settings) on 4 vCPUs (AMD EPYC), summing to 5.2 min.", "Our DFT code, r²SCAN relaxation (6 atoms, 441 k-points, 5 steps): 15 s on 4 vCPUs (AMD EPYC).", "Our DFT code, r²SCAN relaxation (6 atoms, 1,200 k-points, 4 steps): 7 s on 16 vCPUs (AMD EPYC).", "Our DFT code, r²SCAN single point with band energies (6 atoms, 576 k-points, bands at 182 k-points): 11 s on 4 vCPUs (AMD EPYC)."]}}